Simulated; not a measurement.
{"formula": "CaZn7O8", "space_group": "P3m1", "property": "large polarons", "method": {"name": "r²SCAN, by Fröhlich's model and Feynman's solution of it, from the band masses, the Born charges and the vibrations at Γ", "program": "dft", "known_error": "In our tests on six simple semiconductors and halides, the electrons' coupling lay within 20% of the value that follows from measurements in five (listed by Devreese, arXiv:cond-mat/0004497) and was half of it in CuCl (whose measured phonon we took from memory), and holes, edges of d or f bands and compounds of Pb, Bi or Po weren't tested."}, "notes": ["Masses are in electron masses, at the polar phonons' energy from each band edge, and α is the Fröhlich coupling. The model leaves out short-range forces, which can trap a carrier whatever its α.", "The remaining notes are on the crystal's structure and ground state.", "The gap of an oxide of Zn, Cd, In or tetravalent Sn in r²SCAN is often half the real one."], "structure": {"cell": {"a": 6.603, "c": 5.249}, "sites": [["Ca", "1a", 0, 0, 0], ["Zn", "1b", "1/3", "2/3", 0.4979], ["Zn", "3d", 0.5001, 0.4999, 0.9969], ["Zn", "3d", 0.8285, 0.1715, 0.5015], ["O", "1a", 0, 0, 0.4311], ["O", "1b", "1/3", "2/3", 0.88], ["O", "3d", 0.4987, 0.5013, 0.3769], ["O", "3d", 0.8196, 0.1804, 0.8735]], "relaxed_in": "r²SCAN", "starting_structure": "a calculated one, made by putting other elements into a structure from the Materials Project or the Crystallography Open Database and relaxing it with the learned potential PET-OMat"}, "values": {"electron_frohlich_coupling": 0.878, "electron_polaron_binding_meV": 61, "electron_polaron_mass_m_e": 0.27, "hole_frohlich_coupling": 2.68, "hole_polaron_binding_meV": 191, "hole_polaron_mass_m_e": 4.2, "mean_longitudinal_polar_phonon_meV": 69}, "ground_state": {"method": "r²SCAN", "program": "dft", "energy_above_hull_meV_per_atom": 39, "magnetic_order": "none"}, "notes_on_the_results": {"notes": ["ε∞ is 4.16 and ε₀ is 8.97, and 1/ε∞ − 1/ε₀, as a mean over directions, is 0.129. The longitudinal polar modes that screen most lie at about 69 meV.", "Electrons: the conductivity mass is 0.23, and α uses ⟨√m⟩² = 0.23. Summed over the polar modes, α is 0.88, and with a mean phonon of 69 meV the length √(ħ/2mω) is 15.4 Å. The polaron is bound by 61.2 meV, and its mass is 0.27.", "Holes: the conductivity mass is 2.4, and α uses ⟨√m⟩² = 2.2, over 3 bands. Summed over the polar modes, α is 2.68, and with a mean phonon of 69 meV the length √(ħ/2mω) is 5.0 Å. The polaron is bound by 191 meV, and its mass is 4.2. The bands' mixing, which is left out, would make the polaron heavier. By direction and band, the masses run from about 0.31 to 3.6 or more, so one mass stands for them only roughly. So heavy a carrier, with so short a length, may really be a small polaron, which this model doesn't describe."]}, "run_times": {"this_property": ["r²SCAN DFPT Γ-point phonons, permittivity and Born charges with their ground state (16 atoms, 80 k-points, further k-points of its own for the field's response): 1.7 min on 16 vCPUs (AMD EPYC).", "r²SCAN single point with band energies (16 atoms, 60 k-points, bands at 56 k-points): 27 s on 4 vCPUs (AMD EPYC).", "Together these used 28 vCPU-minutes."]}}